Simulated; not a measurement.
{"material": "amorphous In₃₄Mg₃₀Zn₂₅Ga₁₁ oxide", "nominal_atomic_percent": {"Ga": 4.94, "In": 15.28, "Mg": 13.48, "O": 55.06, "Zn": 11.24}, "how_its_cells_were_made": "The learned potential PET-MAD-S 1.6 cooled 6 melts of about 99 atoms (starting temperature 3000 to 3300 K) at 68 to 220 K/ps, with its pressure corrected to DFT's, to 45% of their starting temperature, and then to 300 K in a few ps. VASP, in r²SCAN+rVV10 without spin, then relaxed each glass's atoms and volume at 0 K. Springs kept the hot anions from pairing. So fast a quench leaves more disorder than a real glass has, and the composition may really crystallise or unmix.", "cell": "Number 5 of 6. One cell's values scatter about the glass's.", "atoms_in_the_cell": {"Ga": 5, "In": 15, "Mg": 13, "O": 54, "Zn": 11}, "structure": {"method": "A learned potential's quench, last relaxed in r²SCAN+rVV10 by our DFT code.", "cubic_cell_side_angstrom": 10.669, "positions_angstrom": {"Ga": [[6.22, 10.6, 8.18], [8.52, 9.76, 10.31], [2.98, 9.72, 5.57], [6.79, 4.64, 8.5], [5.77, 10.03, 0.67]], "In": [[1.36, 2.35, 9.03], [0.04, 4.08, 3.27], [0.23, 8.87, 1.88], [2.75, 2.26, 4.55], [6.42, 7.28, 10.05], [8.17, 10.53, 3.16], [2.71, 3.56, 0.95], [5.48, 7.92, 3.19], [3.09, 0.26, 1.29], [5.29, 4.86, 4.25], [4.93, 7.49, 6.75], [10.42, 9.11, 5.78], [4.56, 2.38, 7.06], [9.21, 7.14, 8.26], [2.48, 6.87, 3.76]], "Mg": [[0.74, 1.39, 6.5], [8.51, 6.11, 2.3], [0.05, 1.24, 0.88], [8.16, 1.7, 5.99], [5.59, 5.36, 1.18], [3.19, 7.89, 0.34], [5.87, 0.29, 5.15], [3.84, 5.35, 9.07], [3.24, 10.34, 8.65], [1.85, 7.44, 7.51], [8.73, 4.06, 10.54], [0.23, 0.59, 3.71], [2.37, 4.65, 6.33]], "O": [[7.24, 1.56, 4.12], [7.53, 10.05, 1.19], [6.41, 1.34, 6.77], [1.29, 0.01, 2.23], [0.66, 2.38, 4.42], [2.28, 2.69, 6.89], [9.49, 1.41, 2.46], [4.51, 6.55, 10.5], [3.37, 6.13, 7.24], [4.69, 3.73, 0.55], [8.88, 10.52, 5.8], [9.89, 9.42, 3.63], [3.19, 8.96, 7.25], [4.11, 3.67, 5.39], [6.34, 3.94, 2.75], [9.75, 2.27, 7.09], [9.94, 7.11, 1.5], [3.4, 2.18, 2.62], [4.25, 6.04, 2.91], [6.1, 6.58, 5.07], [2.58, 9.62, 10.31], [1.21, 4.66, 1.67], [1.31, 10.55, 5.32], [7.38, 2.94, 9.41], [5.05, 3.93, 8.37], [6.41, 6.57, 8.01], [1.64, 5.06, 4.47], [10.15, 2.5, 10.05], [4.65, 1.0, 8.68], [10.25, 10.08, 0.13], [5.14, 1.07, 0.81], [5.7, 9.33, 9.64], [3.85, 8.33, 4.65], [6.74, 6.91, 1.88], [8.83, 7.51, 6.22], [4.49, 9.17, 1.69], [1.95, 1.75, 0.28], [7.06, 5.28, 10.33], [0.14, 8.48, 7.88], [1.69, 6.96, 9.74], [6.65, 9.44, 4.09], [8.34, 8.04, 9.84], [7.95, 0.09, 8.89], [1.23, 7.66, 5.39], [9.57, 5.25, 9.1], [1.98, 7.67, 1.93], [5.97, 9.37, 6.76], [3.95, 0.67, 5.34], [1.39, 0.47, 8.2], [9.03, 4.18, 1.86], [0.59, 5.36, 7.08], [9.27, 5.45, 4.23], [7.79, 4.39, 6.86], [2.28, 4.16, 9.51]], "Zn": [[7.85, 5.86, 5.61], [5.26, 2.51, 2.1], [5.52, 2.48, 9.91], [9.68, 4.17, 7.35], [0.03, 6.13, 5.34], [0.81, 9.59, 9.34], [0.86, 6.34, 0.8], [7.6, 8.98, 5.82], [8.81, 1.8, 8.8], [0.83, 5.35, 9.1], [8.04, 2.83, 2.83]]}}, "density": {"method": "The volume that VASP's r²SCAN+rVV10 gave after the learned potential's quench.", "known_error": "It was 4% from the measured density (root mean square) in 45 oxide glasses and dense films.", "g_per_cm3": 5.43}, "thermal_conductivity": {"method": "Calculated by the harmonic theory of Allen and Feldman, in r²SCAN+rVV10 without spin, by our plane-wave PAW DFT code. That relaxed the cell's atoms again at its volume, to 0.003 eV/Å, and found its force constants by perturbation theory, at 500 eV and Γ. They were interpolated to 4×4×4 wavevectors, with the long-ranged forces of the Born charges. A mode's diffusivity sums its couplings to the others by the heat flux, and we gave that sum's delta function a Gaussian's standard deviation of 1.1 meV, which is four spacings of the lower half of the modes. The modes have Bose–Einstein statistics, and the structure is frozen at every temperature. Anharmonicity, the long free paths of sound waves, any electrons' heat and a film's interfaces are left out.", "known_error": "It usually reads low, and it failed its check on films. For about 55 bulk oxide glasses at room temperature, it gave a median 0.8 of the measured value, and 0.65 to 1.1 for eight in ten. About a quarter of those were measured as diffusivities, which we multiplied by our own heat capacities. For 19 oxide and nitride films the median was 0.8 too, but that range was 0.5 to 1.6, and it predicted the changes between one laboratory's films no better than assuming none. In–Zn and In–Ga–Zn oxides read 0.45 to 0.75, and no oxide of Hf or Zr could be checked. Other temperatures are nearly unchecked, and the cold values can be much lower still, as Si₃N₄'s was at 100 K.", "at_300_k_w_per_m_k": 0.801, "along_x_y_and_z_at_300_k_w_per_m_k": [0.836, 0.837, 0.729], "by_temperature_w_per_m_k": {"100 K": 0.428, "150 K": 0.576, "200 K": 0.68, "250 K": 0.752, "300 K": 0.801, "400 K": 0.86, "500 K": 0.892, "600 K": 0.911}}, "dielectric_response": {"method": "Perturbation theory in r²SCAN+rVV10 by our DFT code, on a shifted 2×2×2 mesh, with the ions' part from the harmonic modes at Γ. One soft mode can dominate that part in a cell.", "known_error": "These weren't themselves checked against measurements. In 356 oxide cells both constants were a median 2% above those of a method in VASP, whose static constant erred by about 25% against measured oxides. That one was 1.6 to 1.8 times too high for five of nine films with much La or Zr, and only 0.4 to 0.6 of the four highest measured constants, those of Nb₂O₅, SrTa₂O₆, LaLuO₃ and a bismuth borate.", "electronic_dielectric_constant": 3.94, "static_dielectric_constant": 16.8, "mean_born_charges_e": {"Ga": 2.87, "In": 3.14, "Mg": 2.04, "O": -2.04, "Zn": 2.01}}, "notes_on_the_results": {"remarks": ["2 of the 6 melts showed Bragg peaks at first, and ended amorphous only when cooled again, faster."]}, "run_times": ["r²SCAN+rVV10 relaxation, perturbation theory with a field and Allen–Feldman sums in our DFT code (98 atoms): 546 s on 16 vCPUs (AMD EPYC)."]}